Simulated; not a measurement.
{"formula": "Rb3Na(BO3)2", "space_group": "P-3m1", "property": "refractive index and optical absorption", "method": {"name": "r²SCAN by independent particles, moved to HSE06's gap, without excitons, local fields, phonons or spin–orbit coupling", "program": "dft", "known_error": "We have no test on magnets, and in our tests on 54 other crystals with direct gaps over 1.2 eV, it missed the refractive index measured below the gap by 3% on average."}, "notes": ["In a magnet one shift for all transitions is crude, and those within an ion's own shell, which colour many such crystals, are missing. Local fields, which are strong in a molecule or a molecular ion, would lower the index most along its bonds, and can halve the birefringence.", "The onsets share the error of HSE06's gap. We have no test on such magnets, and in our tests on 44 magnetic insulators of 3d metals HSE06 missed the measured gap by 0.7 eV on average.", "The remaining notes are on the crystal's structure and ground state.", "r²SCAN can choose the wrong magnetic order, or give one to a crystal that really has none."], "caution": "Some of these results are doubtful; see the notes after them.", "structure": {"cell": {"a": 5.871, "c": 6.963}, "sites": [["Rb", "1a", 0, 0, 0], ["Rb", "2d", "1/3", "2/3", 0.288], ["Na", "1b", 0, 0, 0.5], ["B", "2d", "1/3", "2/3", 0.7156], ["O", "6i", 0.1995, 0.8005, 0.712]], "relaxed_in": "r²SCAN", "starting_structure": "a calculated one from the Alexandria database"}, "values": {"refractive_index_at_long_wavelengths": 1.73, "electronic_permittivity": 3.04, "refractive_index_at_589_nm": 2.71, "refractive_index_at_589_nm_by_polarisation": {"across c": 3.31, "along c": 1.55}, "birefringence_at_long_wavelengths": 0.357, "birefringence_at_589_nm": 2.119, "abbe_number": null, "onset_of_direct_absorption_at_1_per_μm_eV": 2.0, "onset_above_band_gap_eV": 0.14, "onset_of_direct_absorption_at_10_per_μm_eV": 2.05, "direct_absorption_at_589_nm_per_μm": 32, "efficiency_of_an_ideal_solar_cell_0.5_μm_thick_by_direct_absorption_percent": 19.1}, "ground_state": {"method": "r²SCAN", "program": "dft", "energy_above_hull_meV_per_atom": 74, "magnetic_order": "antiferromagnetic"}, "notes_on_the_results": {"notes": ["Every transition is moved up by 0.85 eV, which makes the least direct gap 1.96 eV, as in HSE06. The band gap in HSE06 is 1.86 eV, and without phonons nothing is absorbed between the two.", "The transition across r²SCAN's least direct gap is forbidden or nearly so: its Kane energy 2|p|²/m is under 0.01 eV. No transition at that point up to 3.0 eV higher has a mean Kane energy of 1 eV. But absorption is strong just above that gap, so the transition across the least direct gap doesn't describe the edge.", "Some polarisation reaches 1 per μm at 1.98 eV, and at 2.26 eV all of them do, a spread of 0.28 eV. By axis, it is first reached at 1.99 eV across c and 2.25 eV along c.", "Up to 9 eV, the mean ε₂, smoothed by 0.1 eV, has peaks of 5.7 at 2.2 eV and 2.6 at 5.4 eV.", "Light of 589 nm lies above the direct gap, so the index there is the real part of a complex one, which we haven't tested and which can change fast with the wavelength. The mean index doesn't rise from 656 nm to 486, where it is 2.23 and 0.71, so it has no Abbe number.", "The mean indices, the absorption, its onsets and the efficiency are from n and k averaged over the three principal polarisations, whose permittivities are the eigenvalues of the complex tensor. The electronic permittivity is the mean of those eigenvalues in the static limit, and so needn't be the mean index squared. At 589 nm the three polarisations have indices of 1.55, 2.91 and 3.66, and coefficients 4πk/λ of 0.59, 40 and 56 per μm. The calculated state has less symmetry than the space group, so the principal polarisations aren't those that the space group singles out, and this spectrum is that of one domain. A figure across c is from ε averaged over that plane. The onsets that are given for single polarisations are for linear ones, which needn't be these. Where the polarisations differ much, a real film or powder can be far from their mean, depending on its grains' size and orientation.", "Sunlight (AM1.5G) offers 17.9 mA/cm² above the band gap of 1.86 eV, of which a film 500 nm thick on a mirror, with no reflection at its front, absorbs 13.3 by direct transitions. With only the radiative loss of a perfect absorber with that gap, a film's efficiency would be 19.1%.", "At photon energies where a polarisation has a negative ε₁ and an ε₂ under 0.05, it reflects light and hardly absorbs it, so its k counts as zero in the absorption, the onsets and the efficiency.", "The order of its spins splits polarisations that the given structure makes alike, so the spread of the onsets is unsure, and the birefringence may owe something to that order.", "The remaining notes are on the crystal's structure and ground state.", "Where a spin is spread over several atoms, as here, the gap in r²SCAN was typically about half of HSE06's in our tests."]}, "run_times": {"this_property": ["HSE06 single point with band energies (24 atoms, 18 k-points, bands at 7 k-points, spin-polarised): 71 s on 16 vCPUs (Intel Xeon).", "r²SCAN single point with independent-particle optics (24 atoms, 144 k-points, 162 bands, k·p interpolation between the k-points, spin-polarised): 1.8 min on 16 vCPUs (Intel Xeon).", "r²SCAN single point with independent-particle optics (24 atoms, 144 k-points, 1 k-point for the optics, 33 empty bands, spin-polarised): 1.9 min on 16 vCPUs (Intel Xeon).", "Together these used 77 vCPU-minutes."]}}